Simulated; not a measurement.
{"layers_of": "CHC", "formula": "C2H", "series": "Only the coverage changes.", "face": "tetragonal WSi₂(112)", "about": "Part of a network of reactions for the thermal atomic layer deposition of WSi2 on itself. The slab was cut from the crystal at rev-vdW-DF2's lattice (a = 3.226, c = 7.858 Å), and is 8.4 Å thick, with its lowest 57% of atoms held and Si outermost. In rev-vdW-DF2 it had the lowest surface energy of 19 endings of 9 low-index faces that aren't polar, each in its smallest cell, at chemical potentials midway between those of the film's equilibria with its two neighbouring solids. In rev-vdW-DF2's tests of this slab with Cl, CO and an adatom, a finer k-mesh than the energies' moved an energy of adsorption by up to 0.005 eV (0.3%), a wider cell (where the site was the same) by 0.04 eV (2.4%), and more held layers by 0.09 eV (5.5%), where the percentages are of those energies' mean size. Its outer atoms shift off their symmetric places, in patterns that lie within 0.02 eV a cell of one another. The film is taken to be this form of the crystal, though it may grow in another, or be amorphous.", "method": "Plane-wave PAW DFT in our DFT code. rev-vdW-DF2 made the structures and vibrations, from starts that learned potentials proposed, and r²SCAN+rVV10, optB88-vdW and RPBE are single points on those structures. optB88-vdW is close kin to rev-vdW-DF2, so their agreement shows little. RPBE has no dispersion, so it binds large fragments too weakly, to the slab and to each other. A star marks what is adsorbed. Energies are electronic, with no zero-point energy unless they say so. PET-MAD ran with D3 dispersion. The slab is W24Si60, with its lowest 48 atoms held, in a cell of 1.24 nm² by 27.5 Å, with a dipole correction. Its k-mesh is 2×2 shifted for structures and 3×3 for energies, which are extrapolated from a Gaussian smearing of 0.2 eV. Each energy had a search for lower electronic states. rev-vdW-DF2's also tested for a magnet, and the other methods have spin only where it found one. Each layer is the lowest that was found with every copy whole and touching the slab, and with no atom of the slab over about 1.8 Å from its site. It has to repeat with the cell, so an order that doesn't fit is missed. Copies may not come within bonding distance, of about 1.25 single bonds, except by metal, Si or B atoms, or as bare P. Nothing here tests a layer against breaking up, or against a compound of the film.", "known_errors": ["Against 9 binding energies of H, O and small molecules on Ru, Rh and Ir, derived from measurements, the mean absolute error was 0.33 eV (29% of the mean size) in rev-vdW-DF2, 0.49 (43%) in r²SCAN+rVV10, 0.33 (29%) in optB88-vdW and 0.29 (25%) in RPBE. In rev-vdW-DF2, all of them were too strong. RPBE's error is mostly that of NH₃ and two alkanes, which it binds too weakly or not at all. In rev-vdW-DF2, 7 differences between them of over 0.2 eV (0.61 on average) were 25% off, and 100% had the right sign. So rev-vdW-DF2 missed our pass mark (0.2 eV and 25%, with differences under 50% off and 85% right in sign). Trends between faces are barely tested. No measured case had a halogen, a precursor or a large ligand, or was on Mo or a compound.", "Against the 7 densest layers seen in vacuum on Ru and Rh, the mean absolute error was 0.10 of a layer (17% of the mean size) in rev-vdW-DF2, 0.14 (23%) in r²SCAN+rVV10, 0.10 (17%) in optB88-vdW and 0.08 (14%) in RPBE. Ours end where one more molecule binds by under 30 kT, partly at assumed temperatures, and Cl's and Br's were 56% and 31% too dense in rev-vdW-DF2, though slow sticking may limit the measured ones. Against 2 measured falls of binding with coverage on Ru, the mean absolute error was 0.18 eV (41% of the mean size) in rev-vdW-DF2, 0.15 (34%) in r²SCAN+rVV10, 0.18 (40%) in optB88-vdW and 0.07 (16%) in RPBE. So rev-vdW-DF2 met our pass mark (20% in the layers, and 0.2 eV and 50% in the falls). No measured case was of a large ligand, or on Mo or a compound.", "For 42 random fragments and faces, a search twice as long from another seed differed by 0.010 eV a copy on average over 216 counts (4% of their mean change with coverage), and 0.24 at worst, where no atom of the slab had moved by over 0.8 Å. Where one had, it was 0.037 eV a copy on average over 69 counts (11% of their mean change with coverage), and 0.23 at worst.", "In 54 random cases with no spin in the narrower cells, VASP's r²SCAN+rVV10 gave the changes in a copy's mean energy with coverage within 0.011 eV of this program's on average (2.4% of their mean size), and 0.05 eV at worst."], "search": "At each count the learned potential PET-MAD began 48 to 128 relaxations, of ordered and random arrangements and of changes to the lowest. Another learned potential also ranked the lowest, with short anneals. DFT relaxed up to 4 of each count, and a lower one may exist.", "reaction": "2 CH4(g) → CHC* + 3.5 H2(g)", "how_to_read": "A further copy's energy is the mean for those added since the row before. Structures have z from the clean slab's highest atom. Distances between copies leave out H. Only the last listed copy vibrates, with everything else still, and it needn't be a typical one.", "clean_face_in_rev-vdW-DF2": {"sides_Å": [[12.88, 0.0], [-3.26, 9.66]], "repeats_of_its_smallest_cell": 6, "work_function_eV": 4.63, "highest_atoms_Å": "Si 4.67 4.68 -1.62; Si 7.90 1.46 -1.62; Si 11.11 4.68 -1.62; Si 1.46 1.46 -1.62; Si 1.44 7.89 -1.62; Si 7.88 7.90 -1.62; W 7.12 3.92 -1.21; W 10.36 0.70 -1.21; W 0.68 3.92 -1.21; W 3.92 0.70 -1.21; W 3.89 7.14 -1.21; W 10.33 7.14 -1.21; Si 6.29 6.27 -0.50; Si 9.53 3.05 -0.50; Si -0.15 6.27 -0.50; Si 3.09 3.05 -0.50; Si 3.06 9.49 -0.50; Si 9.50 9.49 -0.50; Si 5.70 2.22 0.00; Si 5.67 8.66 0.00; Si 12.14 2.22 0.00; Si -0.76 8.66 0.00; Si 2.47 5.44 0.00; Si 8.91 5.44 0.00"}, "layers": [{"copies": 1, "per_nm²": 0.8, "each_further_copy_eV": {"rev-vdW-DF2": 2.38, "r²SCAN+rVV10": 2.58, "optB88-vdW": 2.38, "RPBE": 3.03, "range": "0.65 eV, 25% of their mean size (0.20 eV without RPBE)", "signs": "agree"}, "in_rev-vdW-DF2": {"copies_by_their_bonds": {"C to 1 Si and 1 W; C to 2 Si and 1 W": 1}, "bonds_to_the_slab_Å": {"C–Si": "1.87 to 1.94", "C–W": "2.24 to 2.31"}, "mean_bader_charge_e": -2.31, "work_function_eV": 4.54, "largest_move_of_a_slab_atom_Å": 0.82, "the_last_copy's_wavenumbers_cm-1": "337 455 495 564 634 785 1104 1138 3007", "structure_Å": "C 7.04 5.11 0.60; C 6.60 3.78 0.96; H 7.25 3.18 1.62"}}, {"copies": 2, "per_nm²": 1.6, "mean_of_all_copies_eV": {"rev-vdW-DF2": 2.43, "r²SCAN+rVV10": 2.65, "optB88-vdW": 2.43, "RPBE": 3.09}, "in_rev-vdW-DF2": {"copies_by_their_bonds": {"C to 1 Si and 1 W; C to 2 Si and 1 W": 2}, "bonds_to_the_slab_Å": {"C–Si": "1.85 to 1.93", "C–W": "2.25 to 2.31"}, "to_the_nearest_other_copy_Å": "4.20", "mean_bader_charge_e": -2.34, "work_function_eV": 4.51, "largest_move_of_a_slab_atom_Å": 0.9, "the_last_copy's_wavenumbers_cm-1": "335 455 496 571 641 794 1104 1136 3014", "structure_Å": "C 10.25 8.32 0.61; C 9.83 6.96 0.95; H 10.47 6.36 1.60; C 10.26 1.95 0.60; C 9.82 0.62 0.98; H 10.45 0.03 1.66"}}, {"copies": 6, "per_nm²": 4.8, "mean_of_all_copies_eV": {"rev-vdW-DF2": 2.92, "r²SCAN+rVV10": 3.22, "optB88-vdW": 2.86, "RPBE": 3.63}, "in_rev-vdW-DF2": {"copies_by_their_bonds": {"C to 1 Si and 1 W; C to 2 Si and 1 W": 3, "C to 1 Si; C to 2 Si": 2, "C to 2 Si; C to 2 Si and 2 W": 1}, "bonds_to_the_slab_Å": {"C–Si": "1.83 to 1.99", "C–W": "2.35 to 2.64"}, "to_the_nearest_other_copy_Å": "2.80 to 3.12", "mean_bader_charge_e": -2.28, "work_function_eV": 4.29, "largest_move_of_a_slab_atom_Å": 0.88, "the_last_copy_is_bonded": "C to 1 Si and 1 W; C to 2 Si and 1 W", "the_last_copy's_wavenumbers_cm-1": "329 414 477 559 699 862 1185 1218 2916", "structure_Å": "C 3.98 2.17 0.60; C 3.65 0.93 1.24; H 4.47 0.53 1.86; C 7.26 5.31 0.63; C 6.90 4.04 1.16; H 7.73 3.56 1.71; C 0.81 6.77 0.88; C 0.39 7.82 1.61; H 0.87 8.07 2.57; C 10.03 4.14 0.95; C 11.17 3.62 1.49; H 11.72 4.07 2.33; C 8.05 1.77 -0.18; C 7.00 1.17 0.69; H 7.31 0.78 1.67; C -2.49 8.55 0.66; C -2.75 7.25 1.21; H -1.89 6.84 1.77"}}, {"copies": 8, "per_nm²": 6.4, "mean_of_all_copies_eV": {"rev-vdW-DF2": 2.97, "r²SCAN+rVV10": 3.26, "optB88-vdW": 2.92, "RPBE": 3.69}, "in_rev-vdW-DF2": {"copies_by_their_bonds": {"C to 1 Si and 1 W; C to 2 Si and 1 W": 3, "C to 1 Si; C to 2 Si": 2, "C to 1 Si; C to 1 Si and 1 W": 1, "C to 2 Si; C to 2 Si and 2 W": 1, "C to 1 Si and 1 W; C to 3 Si and 1 W": 1}, "bonds_to_the_slab_Å": {"C–Si": "1.82 to 2.04", "C–W": "2.02 to 2.58"}, "to_the_nearest_other_copy_Å": "2.85 to 3.08", "mean_bader_charge_e": -2.23, "work_function_eV": 3.94, "largest_move_of_a_slab_atom_Å": 1.56, "the_last_copy_is_bonded": "C to 1 Si and 1 W; C to 3 Si and 1 W", "the_last_copy's_wavenumbers_cm-1": "354 401 485 622 686 799 1097 1171 2964", "structure_Å": "C 3.96 2.29 0.63; C 3.73 1.04 1.25; H 4.55 0.68 1.90; C 7.45 5.27 0.64; C 6.93 4.06 1.18; H 7.57 3.40 1.77; C 0.59 6.75 0.97; C 0.36 7.88 1.66; H 0.86 8.06 2.63; C 7.11 9.42 0.71; C 6.62 8.72 1.70; H 6.86 8.37 2.70; C 10.13 4.07 0.97; C 11.29 3.56 1.48; H 11.85 4.03 2.30; C 8.11 1.66 -0.18; C 7.42 0.66 0.65; H 7.12 0.91 1.69; C -2.45 8.56 0.67; C -2.67 7.25 1.21; H -1.79 6.88 1.76; C 4.52 5.28 0.11; C 3.44 5.98 0.79; H 3.67 6.48 1.75"}}, {"copies": 10, "per_nm²": 8.0, "mean_of_all_copies_eV": {"rev-vdW-DF2": 3.11, "r²SCAN+rVV10": 3.42, "optB88-vdW": 3.03, "RPBE": 3.81}, "in_rev-vdW-DF2": {"copies_by_their_bonds": {"C to 1 Si; C to 2 Si": 3, "C to 1 Si and 1 W; C to 2 Si and 1 W": 3, "C to 1 Si; C to 1 W": 1, "C to 1 Si; C to 2 Si and 1 W": 1, "C to 1 Si": 1, "C to 1 Si and 1 W; C to 2 Si": 1}, "bonds_to_the_slab_Å": {"C–Si": "1.83 to 2.40", "C–W": "1.94 to 2.46"}, "to_the_nearest_other_copy_Å": "2.75 to 3.07", "mean_bader_charge_e": -1.85, "work_function_eV": 4.14, "largest_move_of_a_slab_atom_Å": 1.53, "the_last_copy_is_bonded": "C to 1 Si and 1 W; C to 2 Si", "the_last_copy's_wavenumbers_cm-1": "292 405 429 535 564 676 929 1386 3064", "structure_Å": "C 10.22 3.47 0.93; C 10.01 4.62 1.60; H 10.57 4.84 2.53; C 6.66 0.98 0.86; C 7.78 0.54 1.50; H 8.30 1.05 2.32; C 3.95 2.21 0.57; C 3.61 0.99 1.21; H 4.43 0.58 1.83; C 0.48 6.63 1.05; C 0.30 7.82 1.66; H 0.83 8.06 2.60; C 7.19 5.22 0.62; C 6.93 3.94 1.16; H 7.76 3.50 1.73; C 3.67 6.27 0.60; C 3.29 5.53 1.61; H 3.85 5.06 2.43; C 0.12 3.12 0.80; C 0.69 3.60 1.93; H 0.51 3.26 2.96; C -2.48 8.63 0.60; C -2.87 7.41 1.21; H -2.06 6.99 1.85; C 11.41 1.11 2.49; C 11.42 0.50 3.55; H 11.43 -0.03 4.48; C 7.21 8.97 0.24; C 6.73 7.91 0.95; H 6.97 7.60 1.98"}}, {"copies": 11, "per_nm²": 8.8, "mean_of_all_copies_eV": {"rev-vdW-DF2": 3.21, "r²SCAN+rVV10": 3.53, "optB88-vdW": 3.13, "RPBE": 3.9}, "in_rev-vdW-DF2": {"copies_by_their_bonds": {"C to 1 Si and 1 W; C to 2 Si and 1 W": 3, "C to 1 Si": 2, "C to 1 Si; C to 2 Si": 2, "C to 2 Si; C to 2 Si and 2 W": 1, "C to 1 Si; C to 1 W": 1, "C to 1 Si and 1 W; C to 3 Si and 1 W": 1, "C to 1 Si; C to 2 Si and 1 W": 1}, "bonds_to_the_slab_Å": {"C–Si": "1.82 to 2.43", "C–W": "1.98 to 2.57"}, "to_the_nearest_other_copy_Å": "2.72 to 3.09", "mean_bader_charge_e": -1.87, "work_function_eV": 3.9, "largest_move_of_a_slab_atom_Å": 1.54, "the_last_copy_is_bonded": "C to 1 Si and 1 W; C to 2 Si and 1 W", "the_last_copy's_wavenumbers_cm-1": "358 413 483 550 705 880 1219 1246 2917", "structure_Å": "C 8.04 1.81 -0.23; C 7.03 1.23 0.70; H 7.32 1.03 1.74; C 3.79 5.93 0.41; C 3.51 5.12 1.39; H 4.13 4.59 2.12; C 3.95 2.05 0.63; C 3.74 0.73 1.18; H 4.60 0.33 1.75; C -2.42 8.45 0.66; C -2.69 7.14 1.19; H -1.85 6.68 1.74; C 7.33 8.39 0.06; C 6.38 9.23 0.79; H 6.71 9.65 1.75; C 4.13 8.26 2.52; C 3.84 8.18 3.70; H 3.58 8.09 4.73; C 0.16 3.00 0.85; C 0.82 3.45 1.95; H 0.66 3.11 2.98; C 11.86 0.85 2.55; C 12.11 0.15 3.52; H 12.34 -0.48 4.35; C 0.26 7.33 0.84; C 0.98 6.62 1.74; H 1.28 7.03 2.72; C 9.85 4.16 0.94; C 10.54 3.41 1.83; H 10.75 3.75 2.86; C 7.16 5.39 0.56; C 6.79 4.12 1.10; H 7.63 3.65 1.66"}}, {"copies": 14, "per_nm²": 11.3, "mean_of_all_copies_eV": {"rev-vdW-DF2": 3.43, "r²SCAN+rVV10": 3.77, "optB88-vdW": 3.36, "RPBE": 4.12}, "in_rev-vdW-DF2": {"copies_by_their_bonds": {"C to 1 Si": 5, "C to 1 Si and 1 W; C to 2 Si and 1 W": 3, "C to 1 Si and 1 W; C to 3 Si and 1 W": 2, "C to 2 Si and 1 W (×2)": 1, "C to 2 Si and 1 W; C to 3 Si and 1 W": 1, "C to 2 Si; C to 2 Si and 1 W": 1, "C to 1 Si; C to 2 Si": 1}, "bonds_to_the_slab_Å": {"C–Si": "1.82 to 2.33", "C–W": "2.15 to 2.55"}, "to_the_nearest_other_copy_Å": "2.63 to 3.02", "mean_bader_charge_e": -1.83, "work_function_eV": 3.57, "largest_move_of_a_slab_atom_Å": 1.39, "the_last_copy_is_bonded": "C to 1 Si and 1 W; C to 2 Si and 1 W", "the_last_copy's_wavenumbers_cm-1": "313 396 488 642 767 845 1207 1328 2953", "structure_Å": "C 7.38 1.53 -0.15; C 8.65 1.04 0.48; H 8.95 1.44 1.47; C -0.36 2.07 2.81; C -0.26 1.43 3.84; H -0.18 0.86 4.74; C 7.18 8.40 -0.07; C 7.93 9.42 0.57; H 7.80 9.74 1.60; C 0.76 1.77 0.07; C 2.19 1.48 0.65; H 2.42 1.99 1.61; C -0.61 9.03 2.85; C -0.44 8.76 4.03; H -0.30 8.51 5.06; C 2.69 6.64 2.50; C 2.61 6.64 3.72; H 2.58 6.66 4.79; C 5.49 2.14 2.34; C 5.47 1.60 3.44; H 5.44 1.09 4.37; C 4.08 5.39 0.00; C 4.00 4.19 0.80; H 3.53 4.23 1.79; C 5.50 8.25 2.27; C 5.81 7.99 3.42; H 6.05 7.72 4.43; C 0.52 8.51 0.11; C 1.60 9.37 0.59; H 1.56 9.81 1.59; C 10.75 3.53 0.81; C 10.25 4.56 1.55; H 10.77 4.88 2.48; C 0.91 5.55 0.49; C 0.78 4.33 1.18; H 1.66 4.05 1.78; C 10.40 8.54 0.53; C 10.12 7.32 1.18; H 10.93 6.98 1.85; C 7.36 5.46 0.60; C 7.03 4.26 1.26; H 7.82 3.80 1.87"}}, {"copies": 16, "per_nm²": 12.9, "mean_of_all_copies_eV": {"rev-vdW-DF2": 3.59, "r²SCAN+rVV10": 3.93, "optB88-vdW": 3.5, "RPBE": 4.28}, "in_rev-vdW-DF2": {"copies_by_their_bonds": {"C to 1 Si": 6, "C to 2 Si; C to 2 Si and 1 W": 3, "C to 1 Si and 1 W; C to 2 Si and 1 W": 2, "C to 2 Si and 1 W; C to 3 Si and 1 W": 1, "C to 1 Si and 1 W; C to 3 Si": 1, "C to 2 Si; C to 2 Si and 2 W": 1, "C to 1 Si; C to 1 W": 1, "C to 1 Si; C to 3 Si and 1 W": 1}, "bonds_to_the_slab_Å": {"C–Si": "1.80 to 2.36", "C–W": "1.97 to 2.57"}, "to_the_nearest_other_copy_Å": "2.57 to 3.02", "mean_bader_charge_e": -1.8, "work_function_eV": 3.55, "largest_move_of_a_slab_atom_Å": 1.61, "the_last_copy_is_bonded": "C to 1 Si; C to 3 Si and 1 W", "the_last_copy's_wavenumbers_cm-1": "246 282 439 617 685 767 1094 1410 3015", "structure_Å": "C 10.70 5.42 -0.32; C 10.18 4.59 0.78; H 10.96 4.27 1.48; C 4.44 1.76 0.66; C 4.71 0.40 0.95; H 4.17 -0.15 1.74; C 11.22 2.19 2.53; C 10.88 2.36 3.69; H 10.58 2.52 4.70; C 8.90 5.55 3.43; C 8.87 5.59 4.65; H 8.84 5.63 5.72; C 4.34 5.28 -0.01; C 3.45 4.60 1.04; H 4.02 4.54 2.00; C 0.84 7.77 -0.10; C 2.10 7.42 0.67; H 2.24 7.98 1.62; C 0.40 5.07 0.62; C 0.08 3.74 0.92; H 0.68 3.34 1.77; C 7.11 7.16 0.23; C 8.55 7.17 0.78; H 8.71 8.00 1.50; C 5.10 6.99 2.52; C 4.78 6.50 3.59; H 4.47 6.04 4.51; C 1.58 1.88 -0.03; C 0.50 1.07 0.67; H 0.79 0.65 1.65; C 2.44 2.42 2.76; C 2.18 2.10 3.91; H 1.94 1.84 4.91; C -1.17 8.34 2.04; C -1.45 8.03 3.18; H -1.70 7.73 4.18; C 1.61 5.81 3.20; C 1.29 5.87 4.38; H 1.01 5.93 5.41; C 8.26 1.84 -0.22; C 7.31 1.23 0.71; H 7.65 1.00 1.74; C 6.87 9.94 0.79; C 6.34 9.43 1.84; H 6.41 9.55 2.92; C 7.35 4.49 1.07; C 6.58 3.72 1.90; H 6.67 3.72 2.99"}}, {"copies": 17, "per_nm²": 13.7, "mean_of_all_copies_eV": {"rev-vdW-DF2": 3.87, "r²SCAN+rVV10": 4.23, "optB88-vdW": 3.79, "RPBE": 4.59}, "in_rev-vdW-DF2": {"copies_by_their_bonds": {"C to 1 Si": 7, "C to 1 Si and 1 W; C to 3 Si": 2, "C to 2 Si; C to 2 Si and 1 W": 2, "C to 1 Si and 1 W; C to 2 Si and 1 W": 1, "C to 1 Si; C to 2 Si and 1 W": 1, "C to 2 Si; C to 2 Si and 2 W": 1, "C to 1 W; C to 2 Si": 1, "C to 2 Si and 1 W": 1, "C to 2 Si and 1 W; C to 3 Si and 1 W": 1}, "bonds_to_the_slab_Å": {"C–Si": "1.83 to 2.38", "C–W": "1.89 to 2.39"}, "to_the_nearest_other_copy_Å": "2.07 to 2.99", "mean_bader_charge_e": -1.61, "work_function_eV": 3.19, "largest_move_of_a_slab_atom_Å": 1.66, "the_last_copy_is_bonded": "C to 1 Si", "the_last_copy's_wavenumbers_cm-1": "73 95 288 302 448 635 644 2045 3364", "structure_Å": "C 5.20 6.97 2.66; C 4.81 6.54 3.73; H 4.45 6.14 4.66; C 0.47 4.96 0.82; C 0.14 3.66 1.04; H 0.74 3.19 1.86; C 2.78 2.18 2.52; C 2.48 1.81 3.63; H 2.22 1.48 4.62; C -1.02 8.37 2.05; C -1.45 7.84 3.07; H -1.82 7.36 3.95; C 0.99 7.50 0.01; C 2.24 7.20 0.78; H 2.35 7.91 1.63; C 3.90 5.27 -0.34; C 3.47 4.58 0.90; H 4.26 4.68 1.68; C 11.21 2.19 2.51; C 10.68 2.39 3.59; H 10.21 2.58 4.53; C 5.66 2.81 2.00; C 5.77 3.09 3.19; H 5.85 3.35 4.22; C 4.53 0.37 0.70; C 5.46 0.13 1.61; H 5.38 -0.02 2.69; C 10.86 5.47 -0.18; C 10.25 4.50 0.69; H 10.66 4.34 1.69; C 1.72 1.96 -0.17; C 0.74 1.11 0.59; H 1.10 0.73 1.56; C 8.05 5.04 2.59; C 8.12 5.26 3.79; H 8.12 5.44 4.84; C 9.37 0.44 0.47; C 8.57 -0.03 1.48; H 8.60 0.35 2.51; C 7.17 7.24 0.27; C 8.60 6.86 0.52; H 9.07 7.29 1.42; C 8.07 9.54 0.80; C 8.34 9.27 1.99; H 8.61 9.05 3.00; C 7.23 1.79 -0.17; C 8.13 2.69 0.52; H 7.97 2.86 1.59; C 1.82 5.51 3.41; C 1.50 5.47 4.59; H 1.24 5.43 5.63"}}, {"copies": 18, "per_nm²": 14.5, "mean_of_all_copies_eV": {"rev-vdW-DF2": 4.14, "r²SCAN+rVV10": 4.52, "optB88-vdW": 4.02, "RPBE": 4.82}, "in_rev-vdW-DF2": {"copies_by_their_bonds": {"C to 1 Si": 12, "C to 1 Si and 1 W; C to 3 Si": 2, "C to 2 Si and 1 W; C to 3 Si and 1 W": 2, "C to 1 Si and 1 W; C to 3 Si and 1 W": 2}, "bonds_to_the_slab_Å": {"C–Si": "1.82 to 2.20", "C–W": "2.15 to 2.67"}, "to_the_nearest_other_copy_Å": "2.67 to 3.00", "mean_bader_charge_e": -1.39, "work_function_eV": 3.27, "largest_move_of_a_slab_atom_Å": 1.68, "the_last_copy_is_bonded": "C to 1 Si", "the_last_copy's_wavenumbers_cm-1": "102 145 280 338 452 600 633 2040 3361", "structure_Å": "C 3.03 3.16 2.17; C 3.51 3.00 3.28; H 3.91 2.87 4.27; C 1.97 10.44 2.28; C 1.43 9.62 2.99; H 0.94 8.84 3.54; C 0.14 6.24 1.64; C 0.30 6.19 2.85; H 0.39 6.08 3.91; C 6.58 6.24 1.65; C 6.74 6.19 2.86; H 6.82 6.09 3.92; C 8.41 10.43 2.28; C 7.87 9.61 3.00; H 7.38 8.84 3.54; C 9.48 3.16 2.17; C 9.95 3.00 3.28; H 10.34 2.87 4.27; C -1.95 4.18 0.15; C -0.69 3.66 0.76; H -0.35 4.34 1.56; C 1.04 1.48 0.18; C 2.53 1.19 0.36; H 2.84 1.08 1.41; C 7.41 8.10 -0.15; C 8.80 8.22 0.35; H 8.99 8.24 1.42; C 0.97 8.11 -0.15; C 2.36 8.22 0.35; H 2.55 8.25 1.42; C 7.48 1.49 0.18; C 8.97 1.18 0.36; H 9.28 1.08 1.41; C 4.48 4.18 0.15; C 5.75 3.66 0.75; H 6.08 4.34 1.55; C 0.43 2.66 3.24; C 0.46 3.01 4.41; H 0.57 3.35 5.42; C -1.28 8.84 2.07; C -1.76 9.16 3.14; H -2.18 9.47 4.07; C 9.97 6.09 2.51; C 9.73 6.35 3.68; H 9.54 6.55 4.71; C 3.53 6.10 2.52; C 3.30 6.35 3.68; H 3.10 6.55 4.72; C 5.16 8.84 2.07; C 4.68 9.17 3.14; H 4.26 9.47 4.07; C 6.86 2.66 3.24; C 6.90 3.02 4.40; H 7.02 3.36 5.41"}}], "denser_layers": "The search stopped once further copies bound over 3.5 eV more weakly than a lone one on PET-MAD. Beyond 16 in the cell further copies bind over 3.5 eV more weakly than a lone one in rev-vdW-DF2, so those rows are forced packings. A real layer may saturate well before that, or take up more by rebuilding the face further.", "doubts": ["Some of these results are doubtful; see the notes after them."], "notes_on_the_results": {"doubts": ["With 1, 2, 6, 8, 10, 11, 14, 16, 17, 18 in the cell, atoms of the slab move by up to 1.7 Å, which the listed structures don't show. So those energies include a lifting of atoms or a rebuilding of the face, which wasn't searched for itself. They can lie several eV a cell above the lowest, so no further copy's energy is listed between such a row and the next."]}, "run_times": ["a search for a fragment's layers with the learned potential PET-MAD (138 atoms): 8,869 s on 16 vCPUs (AMD EPYC).", "anneals by molecular dynamics, and relaxations with a learned potential, and not DFT, 10 runs (87 to 138 atoms): 121 to 152 s each on one shared H100.", "relaxations with a learned potential, and not DFT, 10 runs (87 to 138 atoms): 1 to 2 s each on one shared H100.", "rev-vdW-DF2 relaxation of a slab in our DFT code, 32 runs (84 to 138 atoms): 26 to 568 s each on 16 vCPUs (AMD EPYC, Intel Xeon).", "rev-vdW-DF2 single point on a slab in our DFT code, with a search for lower electronic states, 12 runs (84 to 138 atoms): 15 to 502 s each on 16 vCPUs (AMD EPYC).", "r²SCAN+rVV10 single point on a slab in our DFT code, with a search for lower electronic states, 11 runs (84 to 138 atoms): 90 to 205 s each on 16 vCPUs (AMD EPYC).", "optB88-vdW single point on a slab in our DFT code, with a search for lower electronic states, 11 runs (84 to 138 atoms): 30 to 120 s each on 16 vCPUs (AMD EPYC).", "RPBE single point on a slab in our DFT code, with a search for lower electronic states, 11 runs (84 to 138 atoms): 37 to 83 s each on 16 vCPUs (AMD EPYC, Intel Xeon).", "rev-vdW-DF2 force constants of an adsorbate by finite differences in our DFT code, 10 runs (87 to 138 atoms): 265 to 419 s each on 16 vCPUs (AMD EPYC)."]}